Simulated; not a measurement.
{"material": "amorphous In₅₉Sn₃₁Al₁₀ oxide", "family": "amorphous oxide semiconductors", "design": {"base": "In", "second": "Sn", "second_percent": 31, "third": "Al", "third_percent": 10, "fourth": null, "fourth_percent": 0}, "nominal_atomic_percent": {"Al": 3.77, "In": 22.22, "O": 62.34, "Sn": 11.68}, "method": "One cell of this glass, which learned potentials quenched from the melt and DFT then relaxed. One cell's values scatter about the glass's. Springs kept the hot anions from pairing. So fast a quench leaves more disorder than a real glass has, and the composition may really crystallise or unmix. VASP then calculated the cells in r²SCAN+rVV10 at one k-point, without spin. A cell counts as relaxed if no force is over 0.15 eV/Å. A learned potential proposes how the ions follow a strain or a field, and directions in which it slides are pinned. That can leave one cell's modulus a fifth too high. The moduli are Voigt's averages, an upper bound. Neighbours are counted within 1.32 times the cation's usual distance to its three nearest anions, and their means are over the cations. The mean bond length averages each kind of bond's median. The formation energy is from the elements' crystals and molecules, whose runs had their own cutoff and k-meshes, with no correction. The electrons' responses are plain r²SCAN's. The spectrum is of independent electrons on a finer mesh, with the empty bands raised by HSE06's shift. Tauc's line is fitted where α is 30,000 to 200,000 per cm, and no gap is given where it ends well below the cells' lowest transitions. The index is at 633 nm, from ε∞ in a finite field, with that spectrum's dispersion.", "check_against_measurements": {"summary": "Against measurements on dense films and bulk glasses of oxides and oxynitrides, this method's mean error, and its root-mean-square error in a change, were: density 1% low and 5% (45 cases); Young's modulus 18% low and 21% (29 cases); index 1% high and 3% (34 cases); dielectric constant κ 3% low and 37% (76 cases); Tauc gap 13% low and 23% (31 cases, and 1 with no value). Over amorphous materials of all sorts, they were 1% high and 2% for 50 bond lengths, and 1% high and 13% for 53 coordination numbers. No formation energy or thermal conductivity was compared.", "properties": {"density": {"bar": "met", "least_change_taken_as_resolved": "12%"}, "Young's modulus": {"bar": "missed, with an error in a change of 21% (23% among films), against a bar of 11% and 64% for predicting no change", "least_change_taken_as_resolved": "26%"}, "refractive index": {"bar": "missed, with an error in a change of 4.1% among films, against a bar of 3.5% and 19% for predicting no change", "least_change_taken_as_resolved": "7%"}, "dielectric constant κ": {"bar": "missed, with an error in a change of 37% (45% among films), against a bar of 15% and 90% for predicting no change", "least_change_taken_as_resolved": "57%"}, "mean bond length": {"bar": "missed, with an error in a change of 2.7% among films, against a bar of 2% and 22% for predicting no change", "least_change_taken_as_resolved": "4%"}, "mean coordination number": {"bar": "missed, with an error in a change of 13% (15% among films), against a bar of 10% and 69% for predicting no change", "least_change_taken_as_resolved": "17%"}}}, "atoms_in_the_cell": {"Al": 4, "In": 22, "O": 63, "Sn": 12}, "density_g_per_cm3": 6.387, "youngs_modulus_gpa": 109.75, "mean_coordination": 5.579, "mean_bond_length_angstrom": 2.097, "formation_energy_ev_per_atom": -1.882, "bulk_modulus_gpa": 101.085, "shear_modulus_gpa": 41.602, "failures": [], "structure_from_the_learned_potential": {"cubic_cell_side_angstrom": 10.984, "positions_angstrom": {"Al": [[3.424, 10.373, 9.821], [1.636, 4.64, 10.9], [7.599, 9.623, 6.208], [4.766, 2.345, 9.045]], "In": [[1.109, 7.58, 10.787], [5.639, 3.076, 6.113], [6.943, 6.218, 6.287], [9.268, 8.51, 3.137], [7.111, 4.373, 8.847], [10.759, 4.894, 8.806], [5.328, 10.856, 0.818], [1.567, 7.68, 3.855], [9.493, 4.027, 6.02], [5.047, 3.781, 0.973], [1.363, 2.308, 8.123], [5.083, 8.89, 4.143], [7.332, 0.046, 3.36], [9.306, 7.658, 7.938], [2.618, 1.757, 0.362], [3.383, 5.145, 7.735], [2.069, 10.895, 5.286], [6.632, 6.676, 2.143], [7.457, 3.465, 3.39], [9.112, 10.264, 0.169], [8.68, 1.553, 8.099], [10.328, 10.517, 5.812]], "O": [[6.975, 8.379, 3.138], [10.443, 10.32, 2.529], [2.132, 8.87, 9.263], [8.612, 5.875, 1.868], [4.487, 1.836, 1.612], [1.877, 0.735, 9.58], [10.535, 6.963, 3.699], [4.418, 1.016, 10.106], [9.423, 1.261, 0.964], [1.462, 8.229, 1.793], [3.052, 10.512, 0.611], [8.691, 9.865, 4.57], [3.84, 1.093, 5.583], [8.167, 8.577, 9.677], [1.911, 5.83, 9.6], [3.328, 3.105, 8.394], [5.255, 10.708, 2.974], [8.85, 4.773, 10.217], [7.894, 4.894, 4.8], [8.14, 7.94, 6.223], [1.059, 1.247, 1.591], [0.628, 5.614, 1.02], [5.501, 6.91, 5.039], [6.619, 6.783, 0.046], [9.762, 0.271, 9.368], [2.525, 2.659, 3.568], [9.909, 3.459, 2.026], [5.572, 4.785, 7.301], [7.352, 6.47, 8.409], [10.287, 2.886, 7.665], [9.794, 5.711, 7.217], [7.719, 3.233, 6.99], [0.229, 1.143, 4.642], [0.283, 9.646, 10.865], [3.65, 7.638, 3.331], [7.085, 3.405, 1.394], [3.619, 10.304, 8.06], [9.201, 8.33, 1.099], [2.08, 5.57, 3.817], [0.878, 9.205, 5.031], [2.61, 6.724, 6.551], [2.984, 3.806, 0.581], [8.555, 1.709, 3.706], [7.323, 10.688, 1.256], [5.282, 5.161, 2.616], [10.817, 4.116, 4.368], [7.747, 2.423, 9.707], [4.995, 9.392, 10.291], [5.814, 2.37, 4.171], [5.424, 3.743, 9.92], [6.337, 9.451, 7.604], [3.868, 4.291, 5.403], [8.542, 0.021, 6.785], [1.49, 4.069, 6.838], [10.337, 6.897, 9.734], [0.681, 3.44, 9.995], [6.281, 10.386, 5.261], [2.666, 10.749, 3.3], [3.772, 9.352, 5.804], [0.977, 0.408, 7.124], [4.569, 7.21, 8.453], [5.618, 1.603, 7.645], [10.7, 9.101, 7.548]], "Sn": [[10.463, 5.285, 2.646], [3.19, 8.319, 7.526], [6.191, 8.123, 9.264], [1.813, 3.87, 4.906], [1.366, 10.214, 1.719], [10.398, 1.442, 2.79], [4.08, 5.845, 4.147], [0.501, 10.324, 8.93], [4.05, 1.357, 3.524], [5.015, 10.836, 6.788], [8.671, 6.808, 10.911], [8.76, 2.999, 0.341]]}}, "structure_relaxed_by_dft": {"cubic_cell_side_angstrom": 10.962, "positions_angstrom": {"Al": [[3.407, 10.342, 9.81], [1.642, 4.641, 10.868], [7.58, 9.599, 6.182], [4.76, 2.327, 9.028]], "In": [[1.095, 7.574, 10.775], [5.577, 3.046, 6.101], [6.942, 6.199, 6.26], [9.236, 8.512, 3.149], [7.099, 4.362, 8.813], [10.745, 4.892, 8.76], [5.317, 10.824, 0.822], [1.573, 7.661, 3.861], [9.457, 3.99, 5.988], [5.06, 3.777, 0.958], [1.348, 2.304, 8.116], [5.081, 8.864, 4.129], [7.309, 0.131, 3.377], [9.288, 7.644, 7.907], [2.61, 1.766, 0.361], [3.379, 5.148, 7.755], [2.07, 10.893, 5.292], [6.635, 6.642, 2.147], [7.398, 3.503, 3.373], [9.08, 10.238, 0.178], [8.635, 1.548, 8.077], [10.307, 10.492, 5.797]], "O": [[6.969, 8.326, 3.165], [10.429, 10.314, 2.552], [2.123, 8.847, 9.262], [8.604, 5.828, 1.85], [4.487, 1.838, 1.603], [1.876, 0.727, 9.57], [10.513, 6.963, 3.688], [4.414, 1.0, 10.088], [9.389, 1.254, 0.975], [1.476, 8.21, 1.799], [3.047, 10.481, 0.62], [8.658, 9.891, 4.554], [3.851, 1.118, 5.59], [8.142, 8.563, 9.667], [1.922, 5.8, 9.538], [3.325, 3.072, 8.355], [5.243, 10.683, 2.972], [8.849, 4.775, 10.171], [7.883, 4.922, 4.767], [8.137, 7.93, 6.181], [1.065, 1.251, 1.587], [0.649, 5.642, 0.997], [5.449, 6.9, 5.079], [6.595, 6.753, 0.051], [9.727, 0.281, 9.356], [2.518, 2.651, 3.553], [10.002, 3.461, 1.953], [5.545, 4.772, 7.282], [7.326, 6.467, 8.386], [10.253, 2.874, 7.656], [9.735, 5.687, 7.179], [7.684, 3.214, 6.944], [0.234, 1.17, 4.653], [0.267, 9.635, 10.861], [3.659, 7.602, 3.295], [7.102, 3.402, 1.366], [3.602, 10.274, 8.048], [9.195, 8.299, 1.109], [2.063, 5.547, 3.811], [0.877, 9.196, 5.022], [2.583, 6.704, 6.517], [2.996, 3.818, 0.573], [8.559, 1.782, 3.709], [7.308, 10.651, 1.28], [5.31, 5.104, 2.651], [10.785, 4.102, 4.351], [7.733, 2.424, 9.692], [4.984, 9.359, 10.28], [5.82, 2.329, 4.155], [5.408, 3.738, 9.884], [6.318, 9.405, 7.586], [3.849, 4.26, 5.384], [8.53, 10.953, 6.798], [1.467, 4.082, 6.839], [10.329, 6.893, 9.694], [0.671, 3.432, 9.989], [6.261, 10.378, 5.256], [2.664, 10.731, 3.31], [3.755, 9.332, 5.784], [0.976, 0.413, 7.123], [4.526, 7.189, 8.44], [5.633, 1.579, 7.648], [10.697, 9.076, 7.542]], "Sn": [[10.459, 5.288, 2.632], [3.149, 8.298, 7.503], [6.166, 8.088, 9.252], [1.794, 3.847, 4.904], [1.364, 10.195, 1.734], [10.396, 1.47, 2.788], [4.067, 5.821, 4.142], [0.485, 10.31, 8.929], [4.042, 1.353, 3.512], [5.005, 10.803, 6.787], [8.658, 6.794, 10.881], [8.791, 3.005, 0.321]]}}, "run_times": ["melt and quench on the learned potential PET-MAD-S 1.6 (with VASP's single points, to correct its pressure), 6 runs (98 to 101 atoms): 3,194 to 8,834 s each on 16 vCPUs (AMD EPYC).", "r²SCAN+rVV10 relaxation in VASP, 6 runs (98 to 101 atoms): 1,768 to 3,576 s each on 16 vCPUs (AMD EPYC).", "r²SCAN response to a field in VASP, 4 runs (98 to 101 atoms): 1,580 to 4,021 s each on 16 vCPUs (AMD EPYC, Intel Xeon).", "r²SCAN+rVV10 force constants in VASP, 4 runs (98 to 101 atoms): 911 to 1,814 s each on 16 vCPUs (AMD EPYC).", "r²SCAN+rVV10 elastic constants in VASP, 5 runs (98 to 101 atoms): 1,188 to 2,606 s each on 16 vCPUs (AMD EPYC).", "HSE06 levels in VASP, 4 runs (98 to 101 atoms): 354 to 452 s each on 16 vCPUs (AMD EPYC).", "r²SCAN optical spectrum in VASP, 4 runs (98 to 101 atoms): 1,353 to 2,858 s each on 16 vCPUs (AMD EPYC).", "r²SCAN+rVV10 elastic constants in VASP, with no result: 2,718 s on 16 vCPUs (AMD EPYC)."]}